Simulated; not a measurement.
{"step": "CHCHC* → CHC* + CH*", "face": "γ-TiAl(110)", "about": "Part of a network of reactions for the thermal atomic layer deposition of TiAl on itself. The slab was cut from the crystal at rev-vdW-DF2's lattice (a = 2.808, c = 4.064 Å), and is 8.4 Å thick, with its lowest 57% of atoms held and Al outermost. Its indices are those of the usual four-atom cell, whose a is √2 times that one. In rev-vdW-DF2 it had the lowest surface energy, by only 1 to 3%, of 8 endings of 5 low-index faces that aren't polar, each in its smallest cell, at chemical potentials midway between those of the film's equilibria with its two neighbouring solids. In rev-vdW-DF2's tests of this slab with Cl, CO and an adatom, a finer k-mesh than the energies' moved an energy of adsorption by up to 0.02 eV (1.3%), a wider cell (where the site was the same) by 0.02 eV (1.4%), and more held layers by 0.09 eV (6.0%), where the percentages are of those energies' mean size. The film is taken to be this form of the crystal, though it may grow in another, or be amorphous. The clean slab has no moment in rev-vdW-DF2, but r²SCAN+rVV10 has a magnetic state that is 5 meV an atom lower, which isn't used.", "method": "Plane-wave PAW DFT in our DFT code. rev-vdW-DF2 made the structures and vibrations, from starts that learned potentials proposed, and r²SCAN+rVV10, optB88-vdW and RPBE are single points on those structures. optB88-vdW is close kin to rev-vdW-DF2, so their agreement shows little, and RPBE has no dispersion, so it binds large fragments too weakly. A star marks what is adsorbed. Each fragment is alone in its cell on a clean face, where a film that grows is crowded and rough. Energies are electronic, with no zero-point energy unless they say so. The slab is Al48Ti36, with its lowest 48 atoms held, in a cell of 1.37 nm² by 25 Å, with a dipole correction. Its k-mesh is 2×2 shifted for structures and 3×3 for energies, which are extrapolated from a Gaussian smearing of 0.2 eV. Each energy had a search for lower electronic states. rev-vdW-DF2's also tested for a magnet, and the other methods have spin only where it found one. Wavenumbers are with the slab held still, so by the reduced mass the stretch of a bond to one of its atoms is too low, by up to about half where that atom is much the lighter. Reactants and products are each at their lowest found, and apart, from runs that aren't among those timed here. Atoms count as bonded within 1.22 times the sum of their covalent radii plus 0.1 Å, and hollows of different stacking aren't told apart.", "search": "The learned potential PET-MAD began 18 scans and 40 guesses with the bonds half made, and refined the lowest, which it also tried at 24 other places. Another learned potential climbed from 32 copies of the lowest tops. DFT tried 1 of the lowest paths, and a lower one may exist. Moves between sites and conformers are taken to be faster than the step. One calculator jumped between all these structures, which is the likely cause of any warning on its trajectory's energy.", "known_errors": ["Against 15 barriers of small molecules on Ru, Rh, Ir and NiAl, derived from measurements (three are those of functionals that match molecular beams, one of them RPBE), the mean absolute error was 0.41 eV (46% of the mean size) in rev-vdW-DF2, 0.50 (55%) in r²SCAN+rVV10, 0.35 (39%) in optB88-vdW and 0.16 (18%) in RPBE. On average rev-vdW-DF2 put the 7 from the gas 0.56 eV (77%) too low, the 5 splittings on the surface 0.29 eV (31%) too low and the 3 recombinations 0.28 eV (22%) too high. In rev-vdW-DF2, 29 differences between them of over 0.2 eV (0.87 on average) were 58% off, and 86% had the right sign. So rev-vdW-DF2 missed our pass mark (0.2 eV and 25%, with differences under 50% off and 85% right in sign). RPBE met it. Trends between faces are barely tested. No measured case had a halogen, a precursor or a large ligand, or was on Mo or a silicide.", "A random 162 steps were searched again on PET-MAD alone, about three times as hard and from another seed. In rev-vdW-DF2 its top was over 0.1 eV lower (about 14% of a typical barrier) in 24, and that much higher in 11. Only 10 of the lower ones were converged saddles that lead to the products, and those were at most 0.5 eV lower.", "As a test of the program alone, VASP made r²SCAN+rVV10 single points on the same structures for 1099 steps of smaller fragments without spin. Its barriers differed from our DFT code's by a mean 0.004 eV (0.6% of their mean size), and by at most 0.03."], "outcome": "The top is a saddle that was converged on DFT's forces, with a negative curvature along its mode. DFT relaxations from its two sides gave the structures before and after it. Those could stop at 0.05 eV/Å, so either may be a shelf and no true minimum.", "top_above_the_reactants_eV": {"rev-vdW-DF2": 0.46, "r²SCAN+rVV10": 0.45, "optB88-vdW": 0.45, "RPBE": 0.53, "range": "0.08 eV, 17% of their mean size (0.01 eV without RPBE)"}, "reaction_energy_eV": {"rev-vdW-DF2": -0.46, "r²SCAN+rVV10": -0.55, "optB88-vdW": -0.51, "RPBE": -0.42, "range": "0.13 eV, 27% of their mean size (0.09 eV without RPBE)", "signs": "agree"}, "rates": {"about": "By transition-state theory, at kT/h over the highest in free energy of the top and the two sides, with no tunnelling, diffusion or count of equivalent paths. Where two fragments meet, a constant is per site, and is to be multiplied by both coverages. The adsorbate's atoms vibrate harmonically on a rigid slab, with imaginary modes and those under 50 cm⁻¹ raised to that, which understates the entropy of what is loosely bound.", "°C": [200, 300, 400], "forward": {"rev-vdW-DF2_zero_point_change_to_the_top_eV": -0.06, "rev-vdW-DF2_prefactor_over_the_top_at_300_°C_per_s": "7.0e+12", "log10_rate_constant_per_s": {"rev-vdW-DF2": [8.5, 9.3, 9.9], "r²SCAN+rVV10": [8.5, 9.3, 9.9], "optB88-vdW": [8.6, 9.4, 9.9], "RPBE": [7.8, 8.7, 9.4], "range": [0.8, 0.7, 0.5], "range_without_RPBE": [0.1, 0.1, 0.0]}}, "backward": {"rev-vdW-DF2_zero_point_change_to_the_top_eV": 0.01, "rev-vdW-DF2_prefactor_over_the_top_at_300_°C_per_s": "5.5e+12", "log10_rate_constant_per_s": {"rev-vdW-DF2": [2.9, 4.6, 5.8], "r²SCAN+rVV10": [1.9, 3.8, 5.1], "optB88-vdW": [2.4, 4.2, 5.5], "RPBE": [2.5, 4.3, 5.6], "range": [1.0, 0.8, 0.7], "range_without_RPBE": [1.0, 0.8, 0.7]}}}, "in_rev-vdW-DF2": {"apart": {"CHCHC*": "C to 2 Al and 2 Ti (×2); C to 1 Al and 1 Ti", "CH*": "C to 2 Al and 2 Ti", "CHC*": "C to 2 Al and 2 Ti; C to 2 Al and 1 Ti"}, "along_the_path": {"before": {"eV_against_the_top_on_the_structures_mesh": -0.46, "parting_C2–C4_Å": 1.47, "bonded": "C to 2 Al and 2 Ti (×2); C to 1 Al and 1 Ti"}, "top": {"eV_against_the_top_on_the_structures_mesh": 0.0, "parting_C2–C4_Å": 2.0, "bonded": "C to 2 Al and 2 Ti (×2); C to 2 Al and 1 Ti"}, "after": {"eV_against_the_top_on_the_structures_mesh": -0.27, "parting_C2–C4_Å": 2.61, "bonded": "C to 2 Al and 2 Ti (×2); C to 2 Al and 1 Ti"}}, "at_the_top": {"bonds_to_the_slab_Å": {"C1–Ti(s)": [2.01, 2.16], "C1–Al(s)": [2.13, 2.14], "C2–Al(s)": [2.07, 2.43], "C2–Ti(s)": [2.38], "C4–Al(s)": [2.1, 2.12], "C4–Ti(s)": [2.19, 2.21]}, "own_bonds_Å": {"C1–C2": 1.42, "C2–H3": 1.09, "C4–H5": 1.1}, "bader_charge_e": -3.79, "bader_charges_e": {"C1": -1.53, "C2": -0.8, "H3": 0.06, "C4": -1.56, "H5": 0.04}, "work_function_eV": {"clean": 4.29, "with_it": 4.03}, "d_band_centre_of_the_bonded_atoms_when_clean_eV": 1.13, "largest_move_of_a_slab_atom_Å": 0.2, "wavenumbers_cm-1": "386i 230 370 390 428 458 469 507 651 787 905 1021 1154 2991 3020", "structure_Å": "C1 0.00 0.00 0.19; C2 -0.59 -1.08 0.90; H3 -0.41 -1.25 1.97; C4 0.07 -2.90 0.39; H5 0.10 -3.22 1.44; Ti(s) 0.11 -1.53 -1.32; Ti(s) 0.06 1.38 -1.27; Al(s) -2.12 0.06 0.11; Al(s) 2.14 0.04 0.06; Al(s) -2.02 -2.84 0.04; Ti(s) 0.02 -4.25 -1.36; Al(s) 2.15 -2.90 0.07"}}, "run_times": ["a search for a fragment's poses with the learned potential PET-MAD (89 atoms): 527 s on 16 vCPUs (AMD EPYC).", "a search for a step's saddles with the learned potential PET-MAD (89 atoms): 517 s on 16 vCPUs (AMD EPYC).", "rev-vdW-DF2 search for a saddle and its ends in our DFT code, with the learned potential PET-MAD choosing the steps (89 atoms): 313 s on 16 vCPUs (AMD EPYC).", "rev-vdW-DF2 relaxation of a slab in our DFT code (84 atoms): 24 s on 16 vCPUs (AMD EPYC).", "rev-vdW-DF2 single point on a slab in our DFT code, with a search for lower electronic states, 3 runs (84 to 89 atoms): 22 to 299 s each on 16 vCPUs (AMD EPYC).", "r²SCAN+rVV10 single point on a slab in our DFT code, with a search for lower electronic states, 2 runs (84 to 89 atoms): 85 to 513 s each on 16 vCPUs (AMD EPYC, Intel Xeon).", "optB88-vdW single point on a slab in our DFT code, with a search for lower electronic states, 2 runs (84 to 89 atoms): 35 to 43 s each on 16 vCPUs (AMD EPYC).", "RPBE single point on a slab in our DFT code, with a search for lower electronic states, 2 runs (84 to 89 atoms): 26 to 159 s each on 16 vCPUs (AMD EPYC, Intel Xeon).", "searches for saddles and their ends with a learned potential, and not DFT (89 atoms): 17 s on one shared H100.", "rev-vdW-DF2 force constants of an adsorbate by finite differences in our DFT code (89 atoms): 414 s on 16 vCPUs (AMD EPYC)."]}